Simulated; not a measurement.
{"formula": "C15H17N3OS", "space_group": "P-1", "property": "relaxed structure and formation energy", "method": {"name": "r²SCAN+rVV10", "program": "dft", "known_error": "On molecular and organic crystals with hydrogen in our tests, none with a Hubbard U, it put 14 formation energies 0.1 eV per atom below their measured enthalpies, and made volumes 5% too small, on average. Its competing phases and elements may have used any of our builds. Put on one zero, their energies agreed within 0.13 meV per atom in nine of ten, but about one magnetic run in fifty ended in another state."}, "notes": ["The hull is built from a list of measured and predicted phases of these elements, in the same method. Most of those were relaxed by a learned potential and then loosely by DFT, which in a few left the potential's cell as it was.", "The formation energy leaves out zero-point energy, which matters with so much hydrogen.", "The cohesive energy is relative to free atoms, and not to free molecules.", "An organic compound can lie far above the hull and still keep, since its bonds change only over high barriers.", "The groups are judged by their atoms' distances, and leave out bonds to metals.", "A label such as C1 counts that element's sites, in the structure's order.", "The formation energy is relative to graphite, H₂ molecules, O₂ molecules, N₂ molecules and orthorhombic S₈.", "Our list of phases has no other structure of this formula, so none was compared.", "In a crystal of molecules, the gap in r²SCAN+rVV10 was typically 35 to 45% narrower than by G₀W₀ in our tests."], "structure": {"cell": {"a": 5.576, "b": 9.771, "c": 12.614, "alpha": 86.18, "beta": 85.51, "gamma": 83.59}, "sites": [["C", "2i", 0.03, 0.158, 0.0687], ["C", "2i", 0.0096, 0.7268, 0.0093], ["C", "2i", 0.072, 0.4185, 0.863], ["C", "2i", 0.102, 0.9295, 0.2147], ["C", "2i", 0.123, 0.9915, 0.7863], ["C", "2i", 0.1613, 0.3955, 0.2346], ["C", "2i", 0.1579, 0.8795, 0.8584], ["C", "2i", 0.1642, 0.2694, 0.4198], ["C", "2i", 0.2269, 0.6485, 0.0267], ["C", "2i", 0.2468, 0.2712, 0.3011], ["C", "2i", 0.2465, 0.1279, 0.4709], ["C", "2i", 0.2547, 0.0803, 0.0729], ["C", "2i", 0.2926, 0.967, 0.1447], ["C", "2i", 0.264, 0.3828, 0.4748], ["C", "2i", 0.3529, 0.7463, 0.2958], ["H", "2i", 0.0348, 0.7149, 0.5721], ["H", "2i", 0.1795, 0.0453, 0.431], ["H", "2i", 0.1877, 0.1814, 0.2671], ["H", "2i", 0.1828, 0.1204, 0.5549], ["H", "2i", 0.2116, 0.3778, 0.5601], ["H", "2i", 0.1989, 0.4852, 0.4419], ["H", "2i", 0.2696, 1.0201, 0.7306], ["H", "2i", 0.3342, 0.8204, 0.8585], ["H", "2i", 0.3283, 0.6596, 0.3527], ["H", "2i", 0.4026, 0.1092, 0.0184], ["H", "2i", 0.409, 0.6501, 0.9915], ["H", "2i", 0.4318, 0.7088, 0.2197], ["H", "2i", 0.4444, 0.1112, 0.4652], ["H", "2i", 0.4448, 0.2603, 0.2916], ["H", "2i", 0.4687, 0.9079, 0.1442], ["H", "2i", 0.4749, 0.8124, 0.3263], ["H", "2i", 0.462, 0.3715, 0.4646], ["O", "2i", 0.1186, 0.8186, 0.2861], ["N", "2i", 0.1771, 0.316, 0.9208], ["N", "2i", 0.1705, 0.5561, 0.1086], ["N", "2i", 0.3022, 0.4531, 0.1621], ["S", "2i", 0.1444, 0.5349, 0.7591]], "relaxed_in": "r²SCAN+rVV10", "before_relaxation": {"source": "a measured one from the Crystallography Open Database", "space_group": "P-1", "cell": {"a": 5.714, "b": 10.18, "c": 12.969, "alpha": 85.17, "beta": 85.16, "gamma": 80.69}, "sites": [["C", "2i", 0.0186, 0.1622, 0.0662], ["C", "2i", 0.0192, 0.7242, 0.0106], ["C", "2i", 0.0665, 0.4158, 0.8659], ["C", "2i", 0.0917, 0.9413, 0.2108], ["C", "2i", 0.1296, 0.9792, 0.7921], ["C", "2i", 0.1539, 0.3964, 0.2308], ["C", "2i", 0.1655, 0.8705, 0.8634], ["C", "2i", 0.1695, 0.2819, 0.4137], ["C", "2i", 0.229, 0.6425, 0.0297], ["C", "2i", 0.2322, 0.2735, 0.2987], ["C", "2i", 0.2337, 0.1443, 0.4686], ["C", "2i", 0.238, 0.0824, 0.0713], ["C", "2i", 0.2769, 0.9721, 0.1426], ["C", "2i", 0.2917, 0.3822, 0.4582], ["C", "2i", 0.3354, 0.7572, 0.2938], ["H", "2i", 0.0026, 0.6905, 0.5754], ["H", "2i", 0.1539, 0.0817, 0.4393], ["H", "2i", 0.163, 0.2008, 0.276], ["H", "2i", 0.1852, 0.1478, 0.5411], ["H", "2i", 0.2406, 0.3881, 0.5303], ["H", "2i", 0.2518, 0.4678, 0.4217], ["H", "2i", 0.2544, 0.9992, 0.7458], ["H", "2i", 0.3148, 0.8183, 0.8646], ["H", "2i", 0.3233, 0.6863, 0.3467], ["H", "2i", 0.3637, 0.103, 0.0258], ["H", "2i", 0.3783, 0.6467, 0.9962], ["H", "2i", 0.3931, 0.72, 0.2291], ["H", "2i", 0.4025, 0.1164, 0.46], ["H", "2i", 0.4035, 0.2507, 0.2877], ["H", "2i", 0.4261, 0.9199, 0.1442], ["H", "2i", 0.4436, 0.8125, 0.3127], ["H", "2i", 0.4607, 0.3545, 0.4511], ["O", "2i", 0.1085, 0.8349, 0.2832], ["N", "2i", 0.168, 0.3131, 0.9231], ["N", "2i", 0.1701, 0.5536, 0.109], ["N", "2i", 0.2969, 0.4476, 0.1628], ["S", "2i", 0.1444, 0.527, 0.7656]]}}, "values": {"formation_energy_eV_per_atom": -0.061, "energy_above_hull_meV_per_atom": 213, "cohesive_energy_eV_per_atom": 4.81, "band_gap_eV": 2.67, "gap_is_direct": false, "least_direct_gap_eV": 2.69, "density_g_per_cm3": 1.4, "volume_Å3_per_atom": 9.19, "magnetic_order": "none", "covalent_groups_of_non_metals_per_formula_unit": {"C15H17N3OS": 1}, "dimensions_of_bonding": 0, "is_polar": false, "nearest_neighbours_Å": {"C–H": 1.08, "C–N": 1.3, "N–N": 1.35, "C–O": 1.36, "C–C": 1.38, "C–S": 1.73}, "neighbours": {"C1": "3 C (1 at 1.39, 1 at 1.40 and 1 at 1.45 Å)", "C2": "2 C at 1.38 and 1.45 Å and 1 N at 1.39 Å", "C3": "2 N at 1.31 and 1.37 Å (112° apart) and 1 S at 1.73 Å", "C4": "1 O at 1.36 Å and 2 C at 1.39 and 1.40 Å", "C5, C7, C12 and C13": "1 H at 1.08 Å and 2 C at 1.38 to 1.40 Å (C–C–C 120 to 122°)", "C6": "1 N at 1.30 Å, 1 C at 1.48 Å (N–C–C 122°) and 1 S at 1.76 Å", "C8": "1 H at 1.10 Å and 3 C (2 at 1.52 and 1 at 1.53 Å)", "C9": "1 H at 1.08 Å, 1 N at 1.37 Å and 1 C at 1.38 Å (N–C–C 104°)", "C10": "2 H at 1.09 and 1.10 Å (107° apart) and 2 C at 1.48 and 1.53 Å (C–C–C 117°)", "C11 and C14": "3 H at 1.09 to 1.10 Å and 1 C at 1.52 Å", "C15": "3 H (2 at 1.09 and 1 at 1.10 Å) and 1 O at 1.42 Å", "H1, H2, H3, H4, H5, H6, H7, H8, H9, H10, H11, H12, H13, H14, H15, H16 and H17": "1 C at 1.08 to 1.10 Å", "O": "2 C at 1.36 and 1.42 Å (117° apart)", "N1": "2 C at 1.31 and 1.39 Å (104° apart)", "N2": "1 N at 1.35 Å and 2 C at 1.37 Å", "N3": "1 C at 1.30 Å and 1 N at 1.35 Å (C–N–N 109°)", "S": "2 C at 1.73 and 1.76 Å (89° apart)"}, "lowest_mixture_of_other_formulas": [{"formula": "C", "share_of_atoms": 0.378}, {"formula": "(NH4)2S", "space_group": "Fm-3m", "share_of_atoms": 0.297, "formation_energy_eV_per_atom": -0.377, "structure_is_from": "OQMD"}, {"formula": "NH3·H2O", "space_group": "Pbca", "share_of_atoms": 0.189, "formation_energy_eV_per_atom": -0.675}, {"formula": "CH4", "space_group": "I-43m", "share_of_atoms": 0.135, "formation_energy_eV_per_atom": -0.258, "structure_is_from": "the Materials Project"}], "energy_above_that_mixture_meV_per_atom": 213}, "measured": ["Measured at an unlisted temperature: a = 5.714 Å, b = 10.180 Å, c = 12.969 Å, α = 85.17°, β = 85.16° and γ = 80.69° (Fun et al., Acta Crystallographica E, 2011; COD 2229063). The relaxed volume is 8.1% smaller. In the measured cell, the relaxed fractional coordinates put every atom but H within 0.26 Å of its measured place, and every H within 0.42 Å. A measured place of H is often rough, above all where it was found with X-rays, which hardly see H and put it too near the atom that it is bonded to."], "notes_on_the_results": {"notes": ["DFT reaches this structure both by itself and after a learned potential has taken the relaxation's first steps. No distortion of lower symmetry was looked for, except any that an order of spins or orbitals brings, so the crystal may be unstable against one.", "Its volume ends 8% smaller than in the measured structure from which it began. The calculation leaves out thermal and zero-point expansion.", "The strongest bonds, judged by their lengths, form separate C₁₅H₁₇ON₃S groups, and the shortest contact between those is H–H at 2.13 Å. Between atoms other than H it is N–S at 3.33 Å.", "No moments survive from a start with parallel spins.", "The band gap is indirect, from the zone-boundary point k = (0, 0.5, 0) to the zone-boundary point k = (0.5, 0.5, 0.5). The least direct gap lies at the zone-boundary point k = (0.5, 0.5, 0.5). Here k is in the reciprocal axes of the conventional cell."]}, "run_times": {"relaxation_and_ground_state": ["The learned potential PET-MAD, first guess at the structure, which DFT may not use (74 atoms): 34 s on 4 vCPUs (Intel Xeon).", "r²SCAN+rVV10 single point, 2 runs (74 atoms, 16 k-points, spin-polarised): 18 to 22 s each on 16 vCPUs.", "r²SCAN+rVV10 relaxation, 5 runs (74 atoms): from 12 s (16 k-points, 2 steps) to 39 s (16 k-points, 15 steps) on 16 vCPUs (AMD EPYC), summing to 1.9 min.", "r²SCAN+rVV10 single point with band energies, 3 runs (74 atoms, 16 k-points): from 13 s (bands at 15 k-points) to 38 s (bands at 82 k-points) on 16 vCPUs, summing to 77 s.", "Together these used 64 vCPU-minutes."]}}